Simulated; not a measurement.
{"formula": "SbSBr", "space_group": "Pnma", "property": "relaxed structure and ground state", "method": {"name": "revPBE", "program": "dft", "in_general": "The crystal is relaxed with density functional theory in a plane-wave PAW code, using revPBE, a GGA functional, with spin. DFT starts from a learned potential's guess (PET-MAD or PET-OMat) where that lies near the starting structure, and from the starting structure too where the guess goes far. A few collinear magnetic orders are tried wherever a moment survives, and the relaxation keeps the starting symmetry unless such an order lowers it. All this is at 0 K, for perfectly ordered crystals, without zero-point energy, spin–orbit coupling, a Hubbard U or long-range dispersion forces."}, "caution": "Some of these results are doubtful; see the notes after them.", "structure": {"cell": {"a": 10.74, "b": 4.074, "c": 12.089}, "sites": [["Sb", "4c", 0.0591, 0.25, 0.1226], ["S", "4c", 0.3633, 0.25, 0.4853], ["Br", "4c", 0.0512, 0.25, 0.735]], "relaxed_in": "revPBE", "starting_structure": "a measured one from the Crystallography Open Database", "before_relaxation": {"space_group": "Pnma", "cell": {"a": 8.178, "b": 3.934, "c": 9.7}, "sites": [["Sb", "4c", 0.1231, 0.25, 0.1321], ["S", "4c", 0.337, 0.25, 0.4518], ["Br", "4c", 0.0132, 0.25, 0.6768]]}}, "values": {"volume_Å3_per_atom": 44.08, "density_g_per_cm3": 2.93, "formation_energy_eV_per_atom": -0.434, "band_gap_eV": 1.95, "least_direct_gap_eV": 1.95, "magnetic_order": "none"}, "measured": ["Measured at an unlisted temperature: a = 8.178 Å, b = 3.934 Å and c = 9.700 Å (Inushima, Journal of Physics and Chemistry of Solids 60, 587, 1999; COD 1521208). The relaxed volume is 69.5% larger. In the measured cell, the relaxed fractional coordinates put the farthest atom 0.64 Å from its measured place. One Sb atom's 3 nearest S in the measured crystal lie at a mean of 2.59 Å, and in the relaxed one the same atoms lie at a mean of 2.66 Å. Either the calculation or the measurement may be at fault, since published coordinates are often much less sure than the cell."], "notes_on_the_results": {"notes": ["Relaxed SbSBr: space group Pnma, 12 atoms in the primitive cell, 44.08 Å³ per atom, 2.93 g/cm³", "Neighbours: Sb has 3 S (1 at 2.47 and 2 at 2.76 Å) and 2 Br at 2.92 Å [SbS₃Br₂ square pyramid]. S has 3 Sb (1 at 2.47 and 2 at 2.76 Å). Br has 2 Sb at 2.92 Å (89° apart). The shortest Sb–Sb distance is 3.81 Å.", "The strongest bonds, judged by their lengths, form chains, and the shortest contact between those is S–Br at 4.51 Å.", "DFT ends in this structure from a learned potential's guess, which lay near the starting structure.", "Formation energy: −0.434 eV per atom, from rhombohedral Sb (space group R-3m), orthorhombic S₈ (space group Fddd) and solid Br₂ (space group Cmce).", "Magnetism: no moments survive from a start with parallel spins.", "Band gap (revPBE): 1.95 eV, direct, at Γ. The valence bands are as high at a point near k = (0, 0.08, 0), to within 0.01 eV. Here k is in the reciprocal axes of the conventional cell."], "on_the_method": {"caveats": ["Its layers, chains or molecules are all but unbound in this functional, so its volume probably depends on where the relaxation stopped."]}}, "run_times": {"this_calculation": ["revPBE single point (12 atoms, 36 k-points, spin-polarised): 44 s on 4 vCPUs (Intel Xeon).", "revPBE relaxation, 2 runs (12 atoms): 26 s (20 k-points, 5 steps) and 2.1 min (36 k-points, 14 steps) on 4 vCPUs (Intel Xeon).", "revPBE relaxation (12 atoms, 84 k-points, 2 steps): 6 s on 16 vCPUs (Intel Xeon).", "revPBE single point with band energies, 4 runs (12 atoms, 20 k-points): from 11 s (bands at 7 k-points) to 37 s (bands at 42 k-points) on 4 vCPUs (Intel Xeon), summing to 83 s.", "Together these used 20 vCPU-minutes."]}}